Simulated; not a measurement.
{"material": "amorphous SiO₂/largely crystalline HfO₂ with an oxide layer of 50% Nb and 50% Tl", "family": "dipole layers between amorphous silica and largely crystalline hafnia", "design": {"dopant": "Nb", "codopant": "Tl", "share": 50}, "added_cations_1e14_per_cm2": {"Nb": 3.63, "Tl": 3.63}, "method": "Learned potentials made this structure. NEP89 quenched the two films, and PET-MAD relaxed them, and then, with every mass set to 25 u, melted the middle of the stack at 5000 K, held it at 3200 K for 4.5 ps, cooled it to 1400 K in 9 ps and then to 100 K, and relaxed it. r²SCAN at 500 eV (PAW, Γ point, dipole correction) then relaxed it for up to 12 steps, towards 0.12 eV/Å. Atoms tagged 0 stayed where the potentials put them, and those tagged 2 moved as one body. The undoped stacks' and crystalline oxides' values were calculated beforehand in the DFT code, with the same PAW files. A threshold shift is the vacuum step of a blank, which is the same stack with a layer of HfO₂, less this stack's.", "check_against_measurements": "This method missed its check: for six elements, differences between mean shifts were 0.32 V off, where 0.25 was allowed and predicting no change gives 0.44. That supports a large change's direction, and not its size. The other quantities are unchecked. No measured shift was compared for Nb. No measured shift was compared for Tl.", "limits": "There is no silicon channel, gate metal or fixed charge, and the layer was put at the interface by hand. The potentials have no explicit long-range electrostatics. PET-MAD's energies favour large dipoles more than r²SCAN's do, so it probably exaggerates differences between layers. The slab's free faces can set its gap. The melt's height is fixed by an assumed volume for each oxide, which the added thickness mostly repeats.", "note": "This is one small glass. Its step scatters from glass to glass by 0.6 to 1.2 V, depending on the layer, so only the mean of many is a prediction. A state's shares are as the DFT code divides it among the atoms, and another division would give other shares.", "zero_of_the_shifts": "The blank only adds HfO₂ to HfO₂, which should shift nothing, yet its vacuum step lies 0.26 ± 0.05 V from that of the stack with no layer, for an unknown cause. So the zero of these shifts is unsure by about that much, and those from the blank were mostly more negative than the measured ones.", "threshold_shift_of_all_cells_V": {"mean": -0.577, "standard_error": 0.077, "cells": 125, "mean_from_the_stack_with_no_layer": -0.313}, "r2SCAN": {"vacuum_step_hafnia_less_silica_eV": -0.755, "slab_gap_eV": 3.268, "highest_filled_state_shares": {"Si": 0.02, "O": 0.61, "Hf": 0.01, "Tl": 0.33, "Nb": 0.02}, "lowest_empty_state_shares": {"Si": 0.0, "O": 0.34, "Hf": 0.06, "Tl": 0.01, "Nb": 0.59}, "threshold_shift_V": -0.773, "largest_force_left_eV_per_angstrom": 0.258, "dopants": {"Nb": {"effective_coordination_number": 4.06, "oxygen_bond_angstrom": 1.874, "share_of_its_oxygens_on_Si": 0.07, "share_of_its_oxygens_on_Hf": 0.67}, "Tl": {"effective_coordination_number": 4.82, "oxygen_bond_angstrom": 2.795, "share_of_its_oxygens_on_Si": 0.39, "share_of_its_oxygens_on_Hf": 0.56}}, "Si_O_Si_bridges": 45, "oxygens_on_one_Si": 6, "O_O_bonds": 0}, "structure_from_the_learned_potentials": {"cell_angstrom": [10.5, 10.5, 30.0], "elements": "Si O O O O O O O O O Si O Si O O Si Si Si O O O O Si O O O O O Si O O Si O O O Si Si O O O O O O O O Si O Si O O Si Si Si O Si Si Si Si O O Si O O Si O O O Si O O Si O O O Hf Hf Hf O O Hf Hf O O O O Hf O O O Hf O O Hf O O O Hf O O Hf Hf Hf O Hf O O O O Hf O Hf O O O Hf Hf O O O O Hf O Hf O Hf O O O O Hf O O O O O O O Hf O O O O Hf Hf O O Tl Tl O O O O O O O O O Nb Nb Tl Nb O Nb Tl", "tags": "10111111100010110000100100100100111111000100100010111111100011001100011121121111111122221112121212122121122122222111212221212212122211211121122211111111111111111111", "positions_angstrom": [[6.495, 3.812, 11.619], [1.604, 3.578, 8.868], [9.287, 1.661, 9.621], [0.766, 2.583, 11.114], [7.474, 5.023, 12.205], [8.031, 10.219, 10.474], [7.025, 0.024, 12.7], [5.798, 4.667, 10.405], [5.401, 9.309, 10.973], [5.848, 6.997, 9.231], [1.526, 3.075, 7.335], [8.261, 9.441, 5.604], [7.914, 0.91, 11.694], [1.726, 1.472, 7.27], [9.557, 6.582, 12.376], [0.26, 6.862, 13.43], [8.939, 3.014, 6.25], [4.393, 4.19, 7.277], [9.164, 0.213, 7.727], [5.529, 4.785, 6.219], [4.581, 1.268, 10.61], [5.599, 0.946, 6.433], [9.341, 0.075, 6.11], [0.884, 5.64, 14.288], [7.541, 5.536, 7.788], [2.897, 3.779, 6.672], [5.222, 3.209, 12.416], [0.413, 10.182, 5.848], [8.28, 0.438, 9.048], [1.586, 7.284, 12.488], [4.138, 5.215, 8.51], [7.196, 8.347, 6.236], [1.303, 5.227, 10.868], [7.18, 7.758, 12.102], [0.551, 10.393, 10.406], [10.347, 1.304, 10.802], [1.554, 9.325, 9.702], [4.969, 8.625, 16.191], [1.435, 9.415, 8.088], [3.192, 10.084, 6.199], [8.231, 4.339, 5.547], [9.462, 1.084, 12.164], [5.116, 2.912, 7.973], [6.744, 0.899, 8.762], [8.287, 6.613, 10.064], [7.1, 5.345, 6.229], [7.702, 2.66, 7.274], [7.386, 6.855, 8.732], [2.957, 9.697, 10.388], [7.171, 6.848, 5.549], [1.713, 3.72, 10.447], [4.838, 5.84, 9.807], [4.008, 2.29, 11.786], [7.349, 2.422, 11.36], [4.436, 10.254, 10.067], [8.103, 6.49, 11.694], [6.295, 9.096, 12.308], [1.708, 10.411, 6.831], [7.702, 8.119, 7.766], [9.097, 1.572, 5.458], [5.878, 9.487, 15.183], [5.457, 8.859, 13.689], [4.488, 10.1, 8.428], [6.295, 1.896, 7.571], [10.237, 7.797, 14.684], [3.196, 3.446, 10.952], [5.653, 8.899, 6.254], [4.717, 10.113, 6.819], [10.487, 3.394, 6.761], [3.646, 6.475, 10.772], [2.011, 6.681, 11.019], [1.344, 7.742, 9.984], [4.561, 5.87, 24.541], [10.217, 6.056, 20.496], [3.656, 8.024, 17.523], [6.0, 9.373, 23.015], [8.665, 4.809, 20.784], [9.241, 5.797, 16.461], [1.249, 0.612, 15.827], [6.725, 2.171, 19.104], [3.551, 7.433, 20.679], [0.16, 0.356, 18.645], [5.804, 2.395, 20.969], [3.23, 2.078, 20.588], [2.119, 5.872, 24.49], [0.749, 2.372, 23.009], [9.812, 9.372, 24.541], [4.885, 0.623, 22.723], [2.754, 4.753, 19.562], [3.151, 4.186, 17.712], [6.875, 4.756, 16.887], [10.134, 7.622, 22.727], [8.474, 7.759, 16.257], [4.886, 7.621, 22.728], [3.008, 9.889, 17.935], [10.135, 4.123, 22.725], [7.076, 8.138, 19.958], [2.119, 2.373, 24.483], [2.172, 7.498, 19.209], [8.665, 4.121, 24.118], [6.002, 2.372, 23.02], [6.034, 5.723, 18.344], [9.812, 5.872, 24.541], [0.134, 7.841, 19.556], [10.264, 7.84, 17.564], [4.885, 4.121, 22.727], [2.161, 0.62, 22.528], [8.867, 8.835, 19.844], [0.75, 5.873, 23.015], [2.119, 9.376, 24.488], [3.413, 4.12, 24.115], [7.37, 2.375, 24.497], [7.413, 4.118, 22.534], [5.026, 7.618, 19.178], [4.06, 3.859, 20.701], [0.724, 6.446, 16.168], [7.413, 0.628, 22.534], [8.226, 1.013, 19.818], [7.412, 7.622, 22.533], [4.56, 9.371, 24.539], [3.413, 0.62, 24.113], [6.572, 3.493, 14.546], [5.999, 5.871, 23.017], [2.326, 2.331, 17.913], [3.414, 7.62, 24.117], [7.37, 9.376, 24.488], [6.091, 9.503, 20.953], [2.163, 4.124, 22.529], [3.492, 9.337, 20.863], [8.664, 7.622, 24.117], [9.813, 2.371, 24.538], [10.134, 0.622, 22.723], [1.508, 4.799, 16.885], [6.986, 2.076, 17.074], [4.56, 2.37, 24.542], [4.749, 5.827, 21.097], [7.246, 6.091, 20.25], [4.422, 0.525, 20.554], [7.37, 5.873, 24.49], [7.29, 7.436, 17.916], [4.3, 5.937, 17.342], [2.162, 7.622, 22.533], [0.75, 9.372, 23.013], [8.666, 0.622, 24.118], [0.087, 2.207, 20.87], [3.179, 1.58, 12.912], [1.181, 2.951, 14.137], [4.122, 6.366, 14.386], [8.198, 3.712, 19.346], [4.251, 3.182, 16.227], [5.375, 0.756, 18.872], [9.234, 3.77, 14.789], [0.54, 9.428, 20.885], [2.382, 7.533, 16.127], [7.431, 9.336, 15.579], [5.391, 0.55, 15.142], [7.551, 6.656, 14.783], [1.715, 0.653, 17.542], [7.888, 4.848, 15.244], [2.491, 9.954, 13.813], [9.925, 0.577, 20.37], [5.23, 3.885, 18.945], [5.768, 2.322, 15.724], [9.933, 3.113, 17.29]]}, "structure_after_r2SCAN": {"cell_angstrom": [10.5, 10.5, 30.0], "elements": "Si O O O O O O O O O Si O Si O O Si Si Si O O O O Si O O O O O Si O O Si O O O Si Si O O O O O O O O Si O Si O O Si Si Si O Si Si Si Si O O Si O O Si O O O Si O O Si O O O Hf Hf Hf O O Hf Hf O O O O Hf O O O Hf O O Hf O O O Hf O O Hf Hf Hf O Hf O O O O Hf O Hf O O O Hf Hf O O O O Hf O Hf O Hf O O O O Hf O O O O O O O Hf O O O O Hf Hf O O Tl Tl O O O O O O O O O Nb Nb Tl Nb O Nb Tl", "tags": "10111111100010110000100100100100111111000100100010111111100011001100011121121111111122221112121212122121122122222111212221212212122211211121122211111111111111111111", "positions_angstrom": [[6.492, 3.747, 11.56], [1.604, 3.578, 8.868], [9.299, 1.645, 9.624], [0.788, 2.529, 11.116], [7.453, 4.954, 12.169], [8.03, 10.188, 10.454], [7.036, -0.064, 12.705], [5.811, 4.621, 10.351], [5.396, 9.237, 11.01], [5.848, 6.997, 9.231], [1.526, 3.075, 7.335], [8.261, 9.441, 5.604], [7.897, 0.854, 11.702], [1.726, 1.472, 7.27], [9.62, 6.399, 12.33], [0.356, 6.55, 13.375], [8.939, 3.014, 6.25], [4.393, 4.19, 7.277], [9.164, 0.213, 7.727], [5.529, 4.785, 6.219], [4.644, 1.221, 10.64], [5.599, 0.946, 6.433], [9.341, 0.075, 6.11], [1.101, 5.293, 14.082], [7.541, 5.536, 7.788], [2.897, 3.779, 6.672], [5.224, 3.22, 12.414], [0.413, 10.182, 5.848], [8.28, 0.438, 9.048], [1.607, 7.206, 12.481], [4.138, 5.215, 8.51], [7.196, 8.347, 6.236], [1.342, 5.189, 10.85], [7.292, 7.708, 12.068], [0.542, 10.348, 10.413], [10.345, 1.265, 10.807], [1.565, 9.304, 9.701], [5.105, 8.111, 16.183], [1.435, 9.415, 8.088], [3.192, 10.084, 6.199], [8.231, 4.339, 5.547], [9.45, 1.028, 12.156], [5.116, 2.912, 7.973], [6.744, 0.899, 8.762], [8.309, 6.552, 10.037], [7.1, 5.345, 6.229], [7.702, 2.66, 7.274], [7.386, 6.855, 8.732], [2.967, 9.697, 10.379], [7.171, 6.848, 5.549], [1.725, 3.673, 10.45], [4.856, 5.821, 9.8], [4.036, 2.255, 11.786], [7.314, 2.344, 11.308], [4.465, 10.213, 10.08], [8.157, 6.4, 11.669], [6.345, 8.996, 12.315], [1.708, 10.411, 6.831], [7.702, 8.119, 7.766], [9.097, 1.572, 5.458], [6.039, 9.059, 15.272], [5.589, 8.622, 13.713], [4.488, 10.1, 8.428], [6.295, 1.896, 7.571], [10.3, 7.321, 14.722], [3.215, 3.377, 10.922], [5.653, 8.899, 6.254], [4.717, 10.113, 6.819], [10.487, 3.394, 6.761], [3.682, 6.448, 10.777], [2.048, 6.64, 11.008], [1.39, 7.716, 9.981], [4.705, 4.915, 24.418], [10.49, 5.106, 20.469], [3.872, 7.355, 17.543], [6.144, 8.418, 22.892], [8.883, 3.903, 20.707], [9.38, 5.064, 16.117], [1.745, -0.29, 15.904], [7.016, 1.243, 19.043], [3.772, 6.431, 20.586], [0.448, -0.426, 18.528], [6.015, 1.479, 20.838], [3.496, 1.143, 20.329], [2.263, 4.917, 24.367], [0.893, 1.418, 22.887], [9.956, 8.417, 24.418], [5.029, -0.332, 22.601], [3.112, 4.052, 19.458], [3.294, 3.562, 17.536], [7.008, 3.92, 16.538], [10.278, 6.668, 22.604], [8.583, 7.112, 16.137], [5.03, 6.666, 22.605], [3.384, 9.24, 18.265], [10.279, 3.168, 22.602], [7.285, 7.22, 19.844], [2.263, 1.418, 24.36], [2.376, 6.704, 19.095], [8.81, 3.166, 23.996], [6.147, 1.417, 22.897], [6.269, 4.882, 18.084], [9.956, 4.917, 24.418], [0.346, 6.895, 19.5], [10.394, 6.96, 17.528], [5.029, 3.166, 22.604], [2.305, -0.335, 22.405], [9.082, 7.9, 19.75], [0.894, 4.918, 22.892], [2.263, 8.421, 24.365], [3.557, 3.165, 23.993], [7.514, 1.42, 24.374], [7.557, 3.163, 22.411], [5.225, 6.731, 19.102], [4.349, 2.926, 20.516], [0.923, 5.875, 16.054], [7.557, -0.328, 22.412], [8.499, 0.079, 19.748], [7.556, 6.667, 22.41], [4.704, 8.416, 24.416], [3.557, -0.335, 23.99], [7.021, 2.684, 14.326], [6.144, 4.916, 22.894], [2.486, 1.728, 17.771], [3.558, 6.666, 23.994], [7.514, 8.42, 24.365], [6.296, 8.57, 20.84], [2.307, 3.169, 22.406], [3.74, 8.328, 20.874], [8.808, 6.666, 23.994], [9.958, 1.416, 24.416], [10.278, -0.334, 22.6], [1.643, 4.205, 16.767], [7.388, 1.388, 17.061], [4.705, 1.414, 24.419], [5.092, 4.882, 20.99], [7.539, 5.161, 19.991], [4.617, -0.491, 20.329], [7.514, 4.918, 24.367], [7.443, 6.623, 17.763], [4.513, 5.265, 17.165], [2.306, 6.667, 22.41], [0.894, 8.417, 22.89], [8.81, -0.333, 23.995], [0.368, 1.275, 20.78], [3.2, 1.527, 12.897], [1.226, 2.499, 14.189], [4.441, 5.955, 14.359], [8.608, 2.742, 19.287], [4.504, 2.679, 16.108], [5.782, -0.226, 18.752], [9.421, 3.7, 13.812], [0.754, 8.497, 20.763], [2.562, 6.966, 16.143], [7.588, 8.778, 15.624], [5.627, 0.133, 15.335], [7.539, 6.16, 14.689], [2.089, -0.055, 17.608], [8.125, 4.335, 14.8], [2.857, 9.695, 13.675], [10.196, -0.34, 20.273], [5.557, 3.048, 18.795], [6.147, 1.935, 15.765], [9.954, 2.37, 17.16]]}, "run_times": ["melt and quench of 2 cells with the learned potential PET-MAD, 64 runs (164 atoms): 2,164 to 11,485 s each on 4 vCPUs (AMD EPYC, Intel Xeon).", "r²SCAN relaxation, 126 runs (164 atoms): 118 to 1,470 s each on 16 vCPUs (AMD EPYC, Intel Xeon).", "HSE06 single point, 4 runs (164 atoms): 446 to 1,003 s each on 16 vCPUs (AMD EPYC, Intel Xeon)."]}